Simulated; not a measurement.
{"formula": "C18H13ClN2O", "space_group": "P-1", "property": "spin–orbit splittings at the band edges", "method": {"name": "r²SCAN with spin–orbit coupling", "program": "dft", "known_error": "In our tests on 11 semiconductors with no atom heavier than tellurium, r²SCAN's split-off energies were typically 5% under the measured ones (in Carrier and Wei, arXiv:cond-mat/0403409), while its gaps are usually too narrow, and its spin splittings have had only one test against measurement (Sakano et al., arXiv:1205.3005)."}, "notes": ["The bands, and so the gap, were made self-consistent with spin–orbit coupling, with no atom moved.", "The crystal has an inversion, which with time reversal keeps every level twofold, so no band's spins are split.", "Coordinates of k are in the reciprocal axes of the conventional cell."], "caution": "The crystal's structure or ground state is in some doubt; see the notes after the results.", "structure": {"cell": {"a": 3.765, "b": 11.486, "c": 16.423, "alpha": 86.15, "beta": 85.59, "gamma": 87.95}, "sites": [["C", "2i", 0.0304, 0.4121, 0.2348], ["C", "2i", 0.0346, 0.331, 0.095], ["C", "2i", 0.0416, 0.257, 0.9551], ["C", "2i", 0.0733, 0.9005, 0.1606], ["C", "2i", 0.1045, 0.201, 0.8146], ["C", "2i", 0.1243, 0.3387, 0.0136], ["C", "2i", 0.1419, 0.8457, 0.0224], ["C", "2i", 0.1504, 0.4197, 0.1452], ["C", "2i", 0.1547, 0.5073, 0.2771], ["C", "2i", 0.1614, 0.279, 0.8727], ["C", "2i", 0.1984, 0.9246, 0.0795], ["C", "2i", 0.2613, 0.6288, 0.587], ["C", "2i", 0.2732, 0.6999, 0.6534], ["C", "2i", 0.3133, 0.181, 0.5889], ["C", "2i", 0.3944, 0.6685, 0.5099], ["C", "2i", 0.4265, 0.8099, 0.6389], ["C", "2i", 0.443, 0.1511, 0.4388], ["C", "2i", 0.4566, 0.2211, 0.5047], ["H", "2i", 0.1236, 0.7381, 0.8744], ["H", "2i", 0.132, 0.2475, 0.6151], ["H", "2i", 0.1516, 0.5428, 0.5958], ["H", "2i", 0.2008, 0.2186, 0.7514], ["H", "2i", 0.1721, 0.0997, 0.5891], ["H", "2i", 0.2381, 0.8644, 0.9591], ["H", "2i", 0.2803, 0.4127, 0.9889], ["H", "2i", 0.3097, 0.3569, 0.8548], ["H", "2i", 0.337, 1.0044, 0.0623], ["H", "2i", 0.3233, 0.0662, 0.4484], ["H", "2i", 0.3841, 0.6136, 0.4588], ["H", "2i", 0.4358, 0.863, 0.6906], ["H", "2i", 0.5287, 0.1667, 0.63], ["O", "2i", 0.3447, 0.5001, 0.1197], ["N", "2i", 0.1513, 0.6748, 0.7339], ["N", "2i", 0.2614, 0.5835, 0.3099], ["Cl", "2i", 0.1432, 1.0012, 0.2315]], "relaxed_in": "r²SCAN+rVV10", "starting_structure": "a measured one from the Crystallography Open Database"}, "values": {"r²SCAN_gap_without_the_coupling_eV": 1.54, "r²SCAN_gap_with_the_coupling_eV": 1.54, "valence_top_at": "zone-boundary point k = (0, 0.5, 0.5)", "conduction_bottom_at": "zone-boundary point k = (0, 0.5, 0.5)", "valence_spin_splitting_meV": 0, "valence_spin_splitting_coefficient_α_eV_Å": 0, "conduction_spin_splitting_meV": 0, "conduction_spin_splitting_coefficient_α_eV_Å": 0}, "ground_state": {"method": "r²SCAN+rVV10", "program": "dft", "energy_above_hull_meV_per_atom": 294, "magnetic_order": "none"}, "notes_on_the_results": {"notes": ["Without the coupling, neither edge is a threefold level that lies clear of the other bands, so no split-off energy is given.", "The remaining notes are on the crystal's structure and ground state.", "Its volume ends 8% smaller than in the measured structure from which it began. The calculation leaves out thermal and zero-point expansion.", "In our tests on crystals of molecules, so narrow a gap in r²SCAN+rVV10 was typically 25 to 40% narrower than HSE06's, which may itself be too narrow."]}, "run_times": {"this_property": ["r²SCAN single point, 2 runs (70 atoms): 14 s (12 k-points) and 21 s (60 k-points) on 16 vCPUs.", "r²SCAN single point with band energies, 3 runs (70 atoms, 12 k-points): from 14 s (bands at 30 k-points) to 30 s (bands at 74 k-points) on 16 vCPUs, summing to 67 s.", "r²SCAN+SOC single point with band energies (70 atoms, 12 k-points, with a search for the band edges over many further k-points): 42 s on 16 vCPUs (AMD EPYC).", "Together these used 38 vCPU-minutes."]}}